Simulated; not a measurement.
{"step": "WF2* + H* → WF* + HF*", "face": "tetragonal WSi₂(112)", "about": "Part of a network of reactions for the thermal atomic layer deposition of WSi2 on itself. The slab was cut from the crystal at rev-vdW-DF2's lattice (a = 3.226, c = 7.858 Å), and is 8.4 Å thick, with its lowest 57% of atoms held and Si outermost. In rev-vdW-DF2 it had the lowest surface energy of 19 endings of 9 low-index faces that aren't polar, each in its smallest cell, at chemical potentials midway between those of the film's equilibria with its two neighbouring solids. In rev-vdW-DF2's tests of this slab with Cl, CO and an adatom, a finer k-mesh than the energies' moved an energy of adsorption by up to 0.005 eV (0.3%), a wider cell (where the site was the same) by 0.04 eV (2.4%), and more held layers by 0.09 eV (5.5%), where the percentages are of those energies' mean size. Its outer atoms shift off their symmetric places, in patterns that lie within 0.02 eV a cell of one another. The film is taken to be this form of the crystal, though it may grow in another, or be amorphous.", "method": "Plane-wave PAW DFT in our DFT code. rev-vdW-DF2 made the structures and vibrations, from starts that learned potentials proposed, and r²SCAN+rVV10, optB88-vdW and RPBE are single points on those structures. optB88-vdW is close kin to rev-vdW-DF2, so their agreement shows little, and RPBE has no dispersion, so it binds large fragments too weakly. A star marks what is adsorbed. Each fragment is alone in its cell on a clean face, where a film that grows is crowded and rough. Energies are electronic, with no zero-point energy unless they say so. The slab is W24Si60, with its lowest 48 atoms held, in a cell of 1.24 nm² by 25 Å, with a dipole correction. Its k-mesh is 2×2 shifted for structures and 3×3 for energies, which are extrapolated from a Gaussian smearing of 0.2 eV. Each energy had a search for lower electronic states. rev-vdW-DF2's also tested for a magnet, and the other methods have spin only where it found one. Wavenumbers are with the slab held still, so by the reduced mass the stretch of a bond to one of its atoms is too low, by up to about half where that atom is much the lighter. Reactants and products are each at their lowest found, and apart, from runs that aren't among those timed here. Atoms count as bonded within 1.22 times the sum of their covalent radii plus 0.1 Å, and hollows of different stacking aren't told apart.", "search": "The learned potential PET-MAD began 18 scans and 40 guesses with the bonds half made, and refined the lowest, which it also tried at 24 other places. Another learned potential climbed from 32 copies of the lowest tops. DFT tried 3 of the lowest paths, and a lower one may exist. Moves between sites and conformers are taken to be faster than the step. One calculator jumped between all these structures, which is the likely cause of any warning on its trajectory's energy.", "known_errors": ["Against 15 barriers of small molecules on Ru, Rh, Ir and NiAl, derived from measurements (three are those of functionals that match molecular beams, one of them RPBE), the mean absolute error was 0.41 eV (46% of the mean size) in rev-vdW-DF2, 0.50 (55%) in r²SCAN+rVV10, 0.35 (39%) in optB88-vdW and 0.16 (18%) in RPBE. On average rev-vdW-DF2 put the 7 from the gas 0.56 eV (77%) too low, the 5 splittings on the surface 0.29 eV (31%) too low and the 3 recombinations 0.28 eV (22%) too high. In rev-vdW-DF2, 29 differences between them of over 0.2 eV (0.87 on average) were 58% off, and 86% had the right sign. So rev-vdW-DF2 missed our pass mark (0.2 eV and 25%, with differences under 50% off and 85% right in sign). RPBE met it. Trends between faces are barely tested. No measured case had a halogen, a precursor or a large ligand, or was on Mo or a silicide.", "In all 26 whole reactions that were checked against tabulated enthalpies (of metal halides, carbonyls and RuO₄), all four methods put the way from the gaseous precursor to the film too far uphill, by a mean 1.6 to 1.9 eV a molecule (47% to 57% of the mean size). Their spread doesn't show this error, and how it's shared among the steps is unknown.", "A random 162 steps were searched again on PET-MAD alone, about three times as hard and from another seed. In rev-vdW-DF2 its top was over 0.1 eV lower (about 14% of a typical barrier) in 24, and that much higher in 11. Only 10 of the lower ones were converged saddles that lead to the products, and those were at most 0.5 eV lower.", "As a test of the program alone, VASP made r²SCAN+rVV10 single points on the same structures for 1099 steps of smaller fragments without spin. Its barriers differed from our DFT code's by a mean 0.004 eV (0.6% of their mean size), and by at most 0.03."], "outcome": "The top is a saddle that was converged on DFT's forces, with a negative curvature along its mode. DFT relaxations from its two sides gave the structures before and after it. Those could stop at 0.05 eV/Å, so either may be a shelf and no true minimum. It's the highest point of a path of several stages, not all of which DFT followed.", "top_above_the_reactants_eV": {"rev-vdW-DF2": 1.23, "r²SCAN+rVV10": 1.34, "optB88-vdW": 1.29, "RPBE": 1.28, "range": "0.11 eV, 9% of their mean size (0.11 eV without RPBE)"}, "reaction_energy_eV": {"rev-vdW-DF2": 0.78, "r²SCAN+rVV10": 0.87, "optB88-vdW": 0.85, "RPBE": 0.64, "range": "0.23 eV, 29% of their mean size (0.09 eV without RPBE)", "signs": "agree"}, "rates": {"about": "By transition-state theory, at kT/h over the highest in free energy of the top and the two sides, with no tunnelling, diffusion or count of equivalent paths. Where two fragments meet, a constant is per site, and is to be multiplied by both coverages. The adsorbate's atoms vibrate harmonically on a rigid slab, with imaginary modes and those under 50 cm⁻¹ raised to that, which understates the entropy of what is loosely bound.", "°C": [200, 300, 400], "forward": {"rev-vdW-DF2_zero_point_change_to_the_top_eV": -0.08, "rev-vdW-DF2_prefactor_over_the_top_at_300_°C_per_s": "4.4e+12", "log10_rate_constant_per_s": {"rev-vdW-DF2": [0.4, 2.6, 4.1], "r²SCAN+rVV10": [-0.8, 1.6, 3.3], "optB88-vdW": [-0.2, 2.1, 3.7], "RPBE": [-0.2, 2.1, 3.7], "range": [1.2, 1.0, 0.8], "range_without_RPBE": [1.2, 1.0, 0.8]}}, "backward": {"rev-vdW-DF2_zero_point_change_to_the_top_eV": -0.12, "rev-vdW-DF2_prefactor_over_the_top_at_300_°C_per_s": "2.3e+11", "log10_rate_constant_per_s": {"rev-vdW-DF2": [7.9, 8.5, 8.9], "r²SCAN+rVV10": [7.6, 8.2, 8.7], "optB88-vdW": [8.0, 8.5, 8.9], "RPBE": [5.8, 6.7, 7.4], "range": [2.2, 1.8, 1.5], "range_without_RPBE": [0.4, 0.3, 0.2]}}}, "in_rev-vdW-DF2": {"apart": {"WF2*": "W to 5 Si and 2 W", "H*": "H to 1 Si", "WF*": "W to 5 Si and 2 W", "HF*": "no bond to the slab"}, "along_the_path": {"before": {"eV_against_the_top_on_the_structures_mesh": -1.13, "parting_W1–F3_Å": 1.92, "forming_F3–H4_Å": 3.09, "bonded": "W to 5 Si and 2 W; H to 1 Si"}, "top": {"eV_against_the_top_on_the_structures_mesh": 0.0, "parting_W1–F3_Å": 2.21, "forming_F3–H4_Å": 1.24, "bonded": "W to 5 Si and 2 W; H to 1 Si"}, "after": {"eV_against_the_top_on_the_structures_mesh": -0.28, "parting_W1–F3_Å": 2.73, "forming_F3–H4_Å": 0.96, "bonded": "W to 5 Si and 2 W"}}, "at_the_top": {"bonds_to_the_slab_Å": {"W1–Si(s)": [2.52, 2.52, 2.59, 2.62, 2.65], "W1–W(s)": [3.2, 3.27], "H4–Si(s)": [1.81]}, "own_bonds_Å": {"W1–F2": 1.91, "W1–F3": 2.21, "F3–H4": 1.24}, "bader_charge_e": -0.07, "bader_charges_e": {"W1": 0.98, "F2": -0.63, "F3": -0.67, "H4": 0.25}, "work_function_eV": {"clean": 4.63, "with_it": 5.22}, "d_band_centre_of_the_bonded_atoms_when_clean_eV": -0.31, "largest_move_of_a_slab_atom_Å": 0.39, "wavenumbers_cm-1": "1180i 58 96 122 132 153 197 316 353 592 790 989", "structure_Å": "W1 0.00 0.00 0.79; F2 -0.02 -0.71 2.56; F3 0.20 1.77 2.10; H4 0.54 2.83 1.56; Si(s) 0.00 -0.09 -1.83; W(s) 2.45 -0.86 -1.19; W(s) -0.77 2.34 -1.25; Si(s) -1.60 -1.69 -0.46; Si(s) 1.57 1.54 -0.44; Si(s) 0.78 -2.34 0.01; Si(s) -2.29 0.74 0.01; Si(s) 0.87 4.00 0.22"}}, "run_times": ["a search for a fragment's poses with the learned potential PET-MAD (87 atoms): 673 s on 16 vCPUs (AMD EPYC).", "a search for a step's saddles with the learned potential PET-MAD (88 atoms): 2,036 s on 16 vCPUs (AMD EPYC).", "rev-vdW-DF2 search for a saddle and its ends in our DFT code, with the learned potential PET-MAD choosing the steps, 2 runs (88 atoms): 516 to 732 s each on 16 vCPUs (AMD EPYC).", "rev-vdW-DF2 relaxation of a slab in our DFT code (84 atoms): 26 s on 16 vCPUs (AMD EPYC).", "rev-vdW-DF2 single point on a slab in our DFT code, with a search for lower electronic states, 3 runs (84 to 88 atoms): 16 to 281 s each on 16 vCPUs (AMD EPYC).", "r²SCAN+rVV10 single point on a slab in our DFT code, with a search for lower electronic states, 2 runs (84 to 88 atoms): 82 to 145 s each on 16 vCPUs (AMD EPYC).", "optB88-vdW single point on a slab in our DFT code, with a search for lower electronic states, 2 runs (84 to 88 atoms): 29 to 47 s each on 16 vCPUs (AMD EPYC).", "RPBE single point on a slab in our DFT code, with a search for lower electronic states, 2 runs (84 to 88 atoms): 19 to 42 s each on 16 vCPUs (AMD EPYC).", "searches for saddles and their ends with a learned potential, and not DFT (88 atoms): 26 s on one shared H100.", "rev-vdW-DF2 force constants of an adsorbate by finite differences in our DFT code (88 atoms): 338 s on 16 vCPUs (AMD EPYC)."]}